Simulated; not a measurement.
{"formula": "SmSbTe", "space_group": "P4/nmm", "property": "Seebeck coefficient against doping and temperature", "of": {"carriers": "electrons"}, "method": {"name": "Boltzmann equation at a constant relaxation time, on r²SCAN's bands with spin–orbit coupling and without rVV10", "program": "VASP 6.6.1 and BoltzTraP2 26.3.1", "known_error": "In our tests on six undoped semimetals at 300 K, it had the wrong sign in four, and missed the measured coefficients by 9 to 177 μV/K. In later tests with our DFT code on ScAs and WSi₂, whose bands overlap by over 1 eV, it had the right signs, and missed their small coefficients by up to 7 μV/K. Our only test on a doped crystal whose bands overlap by over 0.1 eV in r²SCAN was Cu₃SbSe₄, which is really a semiconductor, and there it missed measured coefficients by up to 340 μV/K."}, "notes": ["The bands are VASP's, with its own PAW files, since our DFT code can't give spin–orbit coupling with the PAW files that we made to hold 4f in the core. So their gap without the coupling can differ from the ground state's.", "BoltzTraP2 interpolated the bands from 654 k-points that symmetry leaves distinct, and misses further points near the edges by about 12 meV.", "Each mass is that of one parabolic band with as many electrons and the same conductivity or Seebeck coefficient. Those are of the electrons alone, and count the undoped crystal's own among them.", "While one sign of carrier conducts, the coefficient depends on how the relaxation time changes with energy, and not on its length. The second set of values has scattering in proportion to the density of states, which in doped crystals missed measurements by more, nearly always falling short, and sometimes had the wrong sign. Among undoped semimetals it had the measured sign in CoSi, NbP, NbAs, TaAs and ScAs, but on r²SCAN's bands not in Fe₂VAl.", "Doping only moves the Fermi level in the static crystal's bands, which is crude at 10²¹ per cm³. Phonon drag and polarons are left out, and whether the crystal can be so doped or so heated isn't calculated.", "The remaining notes are on the crystal's structure and ground state.", "Sm is calculated as trivalent, with its 4f electrons held in the core, so their moment and levels are left out. Its PAW file is pslibrary's, regenerated with an added f projector that was set by agreement with VASP.", "Sm's empty 4f level may really lie below the conduction band, and narrow the gap.", "The ground state's values with spin–orbit coupling are our DFT code's without it, plus the changes that VASP finds in r²SCAN, since our DFT code can't add it with our PAW files that hold 4f electrons in the core."], "caution": "Some of these results are doubtful; see the notes after them.", "values": {"seebeck_coefficient_microvolt_per_K": null}, "structure": {"origin_choice": 2, "cell": {"a": 4.285, "c": 9.423}, "sites": [["Sm", "2c", 0.25, 0.25, 0.2758], ["Sb", "2a", 0.75, 0.25, 0], ["Te", "2c", 0.25, 0.25, 0.6234]], "relaxed_in": "r²SCAN+rVV10", "starting_structure": "a calculated one from the Materials Project"}, "ground_state": {"method": "r²SCAN+rVV10", "program": "our DFT code", "energy_above_hull_meV_per_atom": 0, "magnetic_order_without_4f_moments": "none"}, "notes_on_the_results": {"notes": ["The interpolation misses further points near the edges by about 12 meV, which is more than our check allows. So the figures are only a guide, and aren't counted as this crystal's values.", "The undoped crystal's own electrons and holes change the coefficient by 10 μV/K or more up to 10²⁰ per cm³ at 300 K, up to 10²⁰ at 600 K and up to 10²¹ at 900 K, and the second set's often at heavier doping and lower temperature too. Those values hang on the overlap, and on giving electrons and holes the same relaxation time. r²SCAN can close a real gap.", "The bands have an overlap of 0.31 eV, against an overlap of 0.34 eV without spin–orbit coupling. A narrow gap or an overlap can change much with the method, and these results with it. The 4f electrons of Sm are held in the core. That leaves out their moments, which would scatter the carriers, and their levels, which may lie in the gap and trap them.", "Within 0.3 eV of their bottom, the conduction bands have minima at a point near k = (0.43, 0.02, 0.02) (4 valleys), at a point near k = (0.36, 0.08, 0) (8 valleys, 0.13 eV higher) and at a point near k = (0.31, 0.11, 0) (8 valleys, 0.16 eV higher). Here k is in the reciprocal axes of the conventional cell. Valleys with a barrier of under 15 meV between them count as one.", "If the real crystal has a gap, even HSE06 may leave it too narrow or closed, since the structure was relaxed without one, which can move the bonds that set it.", "The undoped values hang on the overlap, and the coefficient above all on the assumption that electrons and holes have the same relaxation time.", "The values without an axis are for grains of all orientations side by side. It can conduct under 5% as well along c as it does at best, so the coefficient there is of little use, and a few carriers of the other sign can set it.", "The highest power factor is sought among the dopings of 10¹⁷ to 10²¹ per cm³ that give the coefficient the carriers' own sign, and leave the Fermi level within 0.5 eV of the overlap. At 300, 600 and 900 K its coefficient is under 100 μV/K in size, so the carriers' own conduction of heat would leave a poor thermoelectric."]}, "run_times": {"this_property": ["VASP, r²SCAN single point, 2 runs (6 atoms): 34 s (32 k-points, light settings) and 2.1 min (128 k-points) on 4 vCPUs.", "VASP, r²SCAN single point with band energies (6 atoms, 128 k-points, bands at 413 k-points): 17 min on 4 vCPUs (AMD EPYC).", "VASP, r²SCAN+SOC single point with band energies, 4 runs (6 atoms, 100 k-points): from 5.8 min (bands at 32 k-points) to 25 min (bands at 270 k-points) on 16 vCPUs, summing to 68 min.", "BoltzTraP2, band interpolation and Boltzmann transport (6 atoms, 12 bands, 654 irreducible k-points): 16 s on 4 vCPUs (AMD EPYC).", "BoltzTraP2, band interpolation and search for valleys (6 atoms, 12 bands, 654 irreducible k-points): 13 s on 4 vCPUs (AMD EPYC).", "Together these used 20 vCPU-hours."]}}